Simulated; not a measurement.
{"formula": "RbGdSe2", "space_group": "R-3m", "property": "lattice thermal conductivity", "of": {"temperature_K": 300}, "method": {"name": "the phonons' Boltzmann equation with three-phonon, four-phonon and isotope scattering but none by spins, and wave-like tunnelling between branches, on forces from r²SCAN+rVV10", "program": "The DFT code, phono3py 4.13 and FourPhonon 1.3, with our own scripts for the force constants", "known_error": "In our test of r²SCAN near 300 K on 44 crystals that are bonded in three dimensions, it lay typically 13% above single crystals' measured values and 50% above polycrystals', and one in ten was off by a factor of 2. None of those was a metal or a magnet, or held hydrogen."}, "notes": ["The conductivity is a mean over directions, for the perfect lattice as it is at 0 K, whether or not that survives to this temperature.", "The force constants were fitted to the forces in 78 randomly displaced supercells, with Born charges found by perturbation theory with PBEsol, on the crystal as relaxed in that.", "The strongest bonds set the cubic forces' share, which says little of a loosely held atom.", "The carriers' medians are weighted by the heat that each mode carries, and that of the free path needn't be the product of the other two. These medians follow whichever modes still carry the heat, so more scattering can raise them.", "Branches are counted from the lowest at each wavevector.", "The phonons' mesh has 3,969 wavevectors, and a listed mode's share of the heat is that of all its equivalent wavevectors together. The modes nearest Γ also stand for the longer waves that the mesh misses, so their shares, and those of the lowest frequencies, depend on the mesh.", "Tunnelling between branches is in the conductivity, and is left out of the shares of the heat and of the medians.", "The grains' walls are taken to scatter every phonon. The values by axis within one grain include tunnelling.", "The heat capacity and the diffusivity too are the vibrations' alone.", "Wavevectors q are in the reciprocal axes of the conventional cell.", "The remaining notes are on the crystal's structure and ground state.", "The gap in r²SCAN+rVV10 is typically 20 to 30% too narrow, by our tests.", "r²SCAN+rVV10 can choose the wrong magnetic order, or give one to a crystal that really has none."], "caution": "Some of these results are doubtful; see the notes after them.", "values": {"conductivity_W_per_m_K": 3.4, "conductivity_by_axis_W_per_m_K": {"a": 4.0, "b": 4.0, "c": 2.2}, "isotopically_pure_conductivity_W_per_m_K": 3.5, "conductivity_in_100_nm_grains_W_per_m_K": 2.7, "conductivity_by_axis_within_one_100_nm_grain_W_per_m_K": {"a": 3.2, "b": 3.2, "c": 1.6}, "frequency_below_which_heat_is_carried_in_100_nm_grains_cm-1": {"50%": 59, "90%": 130}, "percent_of_heat_by_the_lowest_three_branches_in_100_nm_grains": 71, "lattice_thermal_diffusivity_mm2_per_s": 2.6, "isochoric_heat_capacity_MJ_per_m3_K": 1.31, "heat_carriers": {"median_free_path_nm": 18, "median_speed_km_per_s": 1.7, "median_lifetime_ps": 10, "percent_of_heat_capacity_that_carries_half_the_heat": 5.2}, "frequency_below_which_heat_is_carried_cm-1": {"50%": 53, "90%": 106}, "percent_of_heat_by_frequency_cm-1": {"0 to 20": 15, "20 to 40": 17, "40 to 60": 28, "60 to 80": 20, "80 to 100": 8, "100 to 120": 4, "120 to 140": 1, "140 to 160": 3, "over 160": 3}, "percent_of_heat_by_branch": {"1": 30, "2": 26, "3": 20, "4": 4, "5": 8, "6": 4, "7 to 12": 8}, "modes_that_carry_the_most_heat": [{"branch": 1, "at": "q = (0, 1/21, 1/3)", "equivalent_wavevectors": 6, "frequency_cm-1": 13, "speed_km_per_s": 2.2, "lifetime_ps": 160, "percent_of_heat": 2.0}, {"branch": 3, "at": "q = (1/21, 0, 0)", "equivalent_wavevectors": 6, "frequency_cm-1": 16, "speed_km_per_s": 3.9, "lifetime_ps": 42, "percent_of_heat": 1.7}, {"branch": 2, "at": "q = (1/21, 0, 1/3)", "equivalent_wavevectors": 6, "frequency_cm-1": 13, "speed_km_per_s": 2.2, "lifetime_ps": 120, "percent_of_heat": 1.5}, {"branch": 2, "at": "q = (1/21, 0, 0)", "equivalent_wavevectors": 6, "frequency_cm-1": 10, "speed_km_per_s": 2.4, "lifetime_ps": 95, "percent_of_heat": 1.4}, {"branch": 3, "at": "q = (0, 0, 1/3)", "equivalent_wavevectors": 2, "frequency_cm-1": 17, "speed_km_per_s": 3.5, "lifetime_ps": 100, "percent_of_heat": 1.4}, {"branch": 1, "at": "q = (1/21, 0, 1/3)", "equivalent_wavevectors": 6, "frequency_cm-1": 11, "speed_km_per_s": 1.8, "lifetime_ps": 130, "percent_of_heat": 1.0}, {"branch": 1, "at": "q = (1/21, 0, 0)", "equivalent_wavevectors": 6, "frequency_cm-1": 9, "speed_km_per_s": 2.3, "lifetime_ps": 62, "percent_of_heat": 0.9}, {"branch": 2, "at": "q = (1/21, 1/21, 1/3)", "equivalent_wavevectors": 12, "frequency_cm-1": 19, "speed_km_per_s": 2.5, "lifetime_ps": 30, "percent_of_heat": 0.8}], "heat_capacity_weighted_anharmonic_linewidth_percent_of_frequency": 1.1, "cubic_forces_at_classical_thermal_displacements_percent_of_harmonic": 21, "four_phonon_percent_of_heat_carrying_phonons_scattering": 9, "tunnelling_percent_of_conductivity": 2}, "structure": {"cell": {"a": 4.242, "c": 23.685}, "sites": [["Rb", "3a", 0, 0, 0], ["Gd", "3b", 0, 0, 0.5], ["Se", "6c", 0, 0, 0.233]], "relaxed_in": "r²SCAN+rVV10", "starting_structure": "a measured one from the Crystallography Open Database"}, "ground_state": {"method": "r²SCAN+rVV10", "program": "dft", "energy_above_hull_meV_per_atom": 0, "magnetic_order": "antiferromagnetic"}, "notes_on_the_results": {"notes": ["The forces are those of the antiferromagnetic state that was calculated, at 0 K. Its spins then have less symmetry than the crystal, so the fit averages the force constants over their domains, and misses the harmonic forces by 0.9%. Heat that the spins carry is left out, and so is their scattering of phonons. That scattering would lower the lattice's part, above all where the spins are disordered. In our test at 300 K, MnF₂, MnO and MnTe, and NiO and Fe₂O₃ with a U, came out at 0.7 to 1.4 times their measured conductivities, but Cr₂O₃ at 3.4 times.", "The conductivity would be 12% higher without four-phonon scattering, and 3% lower in the relaxation-time approximation.", "Our own correction for the longest sound waves, which phono3py's mesh samples poorly, gives 5% of the conductivity.", "By the fitted force constants, the lowest optical mode at Γ is 72 cm⁻¹, moving the atoms mostly perpendicular to c, with 75% of its kinetic energy on Rb and 22% on Gd; and the lowest mode of the waves that double the cell, at q = (0, 0, 3/2), is 35 cm⁻¹, moving the atoms mostly perpendicular to c, with 58% of its kinetic energy on Gd and 42% on Se. Under 40 cm⁻¹ the fit can be off by tens of cm⁻¹, and can hide a weak instability. A mode can be low because its atoms are heavy, so these shares needn't show which atom is held most loosely.", "A separate calculation of its harmonic spectrum, by frozen waves, found no imaginary mode at its own wavevectors."]}, "run_times": {"this_property": ["Drawing of randomly displaced supercells: 1 s on 4 vCPUs (AMD EPYC).", "r²SCAN+rVV10 single point, 82 runs (spin-polarised): from 8 s (24 atoms, 2×2×2 k-mesh) to 42 s (40 atoms, 12 k-points) on 16 vCPUs (AMD EPYC), summing to 32 min.", "PBEsol single point, 2 runs (8 atoms, spin-polarised): 7 s (36 k-points) and 20 s (160 k-points) on 4 vCPUs (AMD EPYC).", "PBEsol relaxation (8 atoms, 36 k-points, spin-polarised, 5 steps): 12 s on 4 vCPUs (AMD EPYC).", "PBEsol single point with band energies (8 atoms, 160 k-points, bands at 88 k-points, spin-polarised): 14 s on 16 vCPUs (AMD EPYC).", "PBEsol single point with band energies (8 atoms, 160 k-points, bands at 21 k-points, spin-polarised): 19 s on 4 vCPUs (AMD EPYC).", "PBEsol DFPT permittivity and Born charges with their ground state (8 atoms, 80 k-points, further k-points of its own for the field's response, spin-polarised): 39 s on 16 vCPUs (AMD EPYC).", "phono3py and FourPhonon, phonon Boltzmann transport with three-phonon scattering and randomly sampled four-phonon processes, after a fit of force constants to given forces (4 atoms, 3,969 three-phonon q-points): 2.9 min on 16 vCPUs (Intel Xeon).", "Together these used 9.6 vCPU-hours."]}}